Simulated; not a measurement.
{"formula": "AlP", "space_group": "F-43m", "property": "the thermal expansion, the Grüneisen parameter, and the volume and bulk modulus when warm", "method": {"name": "quasi-harmonic phonons, starting from the crystal as relaxed in r²SCAN", "program": "The DFT code; the learned potential PET-OMAD; the learned potential PET-MAD; the learned potential PET-OMat", "settings": {"functional": "r2SCAN", "axes": false}, "run_in": "r²SCAN", "by_quantity": ["bulk modulus: r²SCAN, Reuss's bound at 300 K", "Grüneisen parameter, linear thermal expansion: r²SCAN, quasi-harmonic to first order, at 300 K", "heat capacity: r²SCAN, quasi-harmonic to first order, at constant pressure, with the electrons' part, if any, at 300 K", "mean linear thermal expansion: r²SCAN, quasi-harmonic to first order"], "in_general": "Phonons at a few wavevectors are calculated with the crystal pulled and pushed, after relaxing it in the chosen functional. Grüneisen's relation gives the expansion, at the volume of 0 K. Further anharmonicity and magnetic disorder are left out. For 50 simple crystals at 300 K, PBEsol and r²SCAN were typically 5–10% off measurement, and one time in ten a quarter off (Adachi, 2009; Corruccini and Gniewek, 1961; others). The DFT code gives the forces and stresses. Our own scripts take the compliance and the phonons by finite differences, and sum over the modes. Learned potentials, on structures that they relaxed, usually guide the choice of wavevectors and swelling.", "caveats": ["Learned potentials only chose its wavevectors and screened its stability.", "This first-order formula was chosen here over the full quasi-harmonic one because it matched measured expansions better, and this crystal may have been among those compared."]}, "caution": "Some of these results are doubtful; see the notes after them.", "values": {"mean_linear_thermal_expansion_at_300_K_by_r²SCAN_in_10⁻⁶/K": 3.5, "mean_linear_thermal_expansion_from_300_to_1000_K_by_r²SCAN_in_10⁻⁶/K": 4.5, "mean_Grüneisen_parameter_at_300_K_by_r²SCAN": 0.56, "thermal_pressure_coefficient_at_300_K_by_r²SCAN_in_MPa/K": 0.92, "Reuss_bulk_modulus_at_300_K_by_r²SCAN_in_GPa": "88.7 (and 90.6 at 0 K without vibrations)", "heat_capacity_at_constant_pressure_at_300_K_by_r²SCAN_in_J/(K·mol_of_atoms)": 20.5, "volume_at_300_K_with_vibrations_by_r²SCAN_in_Å³_per_atom": "20.69 (and 20.56 without them)", "mean_linear_thermal_expansion_at_300_K_in_the_full_quasi-harmonic_approximation_by_r²SCAN_in_10⁻⁶/K": 3.5, "share_of_the_positive_part_of_the_expansion_at_300_K_that_modes_with_a_negative_Grüneisen_parameter_cancel_by_r²SCAN_in_%": 27}, "structure": {"cell": {"a": 5.479}, "sites": [["Al", "4a", 0, 0, 0], ["P", "4c", 0.25, 0.25, 0.25]], "relaxed_in": "r²SCAN", "starting_structure": "a measured one from the Crystallography Open Database"}, "notes_on_the_results": {"notes": ["Thermal expansion, quasi-harmonic to first order, in the DFT code with r²SCAN. The phonons are frozen waves at 6 special wavevectors, in supercells of up to 12 atoms, with the crystal pulled and pushed by up to 0.8%. The wavevectors were chosen by the learned potentials PET-OMAD and PET-MAD, which give 2.9 and 5.7 × 10⁻⁶/K for the mean coefficient, on structures that the potentials relaxed and DFT didn't. In our tests such a set typically missed a denser one's mean coefficient by 1%, and one time in ten by 4%.", "At 300 K the mean linear coefficient is 3.5 × 10⁻⁶/K. The mean coefficient is −0.1 at 100 K, 2.2 at 200 K, 4.1 at 400 K, 4.4 at 500 K, 4.7 at 700 K, 4.8 at 1000 K and 4.9 at 1300 K, and averages 4.5 from 300 to 1000 K. The modes and the stiffness are kept as at 0 K, so a real crystal's coefficient usually rises further when hot.", "At 300 K the coefficient is the mean Grüneisen parameter, 0.56, times the heat capacity, 1.65 J/(K cm³), over three times the bulk modulus, 89.1 GPa by Reuss's bound, all at the volume that zero-point motion gives at 0 K. The first two multiply to the thermal pressure coefficient, by which the pressure rises at fixed volume: 0.92 MPa/K. The full quasi-harmonic approximation, which lets the crystal soften as it swells and here, as a simplification, takes each frequency as a straight line in the strain, gives 3.5 × 10⁻⁶/K, and in insulators tends to overshoot.", "The lowest third of the modes, at 148 cm⁻¹ on average and with 51% of their kinetic energy on Al, have a Grüneisen parameter of −0.48, and add −1.2 × 10⁻⁶/K to the mean coefficient. For the middle third (343 cm⁻¹, 52% on P) those are 1.10 and 2.2, and for the highest (430 cm⁻¹, 51% on Al) 1.36 and 2.4. In our test, a finer set of wavevectors typically moved such a parameter by under 0.1, but by up to 0.4, and a frequency by up to 6%.", "Modes with a negative Grüneisen parameter, which stiffen as the crystal swells, take 1.3 × 10⁻⁶/K from the mean coefficient, which is 27% of what the rest adds. They lie at 144 cm⁻¹ on average, with 51% of their kinetic energy on Al.", "Zero-point motion changes the static crystal's volume by +0.49%, and warming to 300 K by a further +0.11%, which makes 20.69 Å³ per atom. That takes the bulk modulus from the static crystal's 90.6 GPa to 88.7. The heat capacity at 300 K is 20.5 J/(K·mol of atoms) at constant volume, and 20.5 at constant pressure.", "The calculated modes' frequencies follow, in cm⁻¹ at the volume of 0 K, with each one's Grüneisen parameter under an even pressure in brackets. At q = (1/6, 1/6, 1/6), which stands for 7.4% of the zone: 2 × 69 (−0.40), 149 (1.01), 2 × 431 (1.28), 485 (1.02). At L, which stands for 3.7% of the zone: 2 × 114 (−1.22), 347 (0.49), 402 (1.45), 2 × 423 (1.44). At q = (1/2, 1/6, 1/6), which stands for 22.2% of the zone: 123 (−0.61), 142 (−0.12), 238 (0.93), 418 (1.45), 418 (1.44), 460 (1.03). At q = (1/2, 1/2, 1/6), which stands for 22.2% of the zone: 128 (−0.83), 168 (−0.13), 292 (0.79), 404 (1.37), 417 (1.47), 438 (1.30). At q = (5/6, 1/6, 1/6), which stands for 22.2% of the zone: 152 (−1.05), 185 (−0.50), 321 (1.08), 403 (1.31), 409 (1.63), 427 (1.32). At q = (5/6, 1/2, 1/6), which stands for 22.2% of the zone: 166 (−0.55), 204 (−0.27), 316 (0.93), 374 (1.29), 412 (1.61), 431 (1.48). Here q is in the reciprocal axes of the conventional cell.", "In DFT the crystal is stable at the wavevectors that were calculated, near the volume that zero-point motion gives it, and hasn't been tested elsewhere. It is stable throughout the zone in the learned potentials PET-OMAD, PET-MAD and PET-OMat, on structures that the potentials relaxed and DFT didn't. Left out are defects, melting and other changes of phase, and any anharmonicity beyond the modes' shift with strain."], "on_the_method": {"caveats": ["The wavevectors were chosen by the learned potentials PET-OMAD and PET-MAD, which give 2.9 and 5.7 × 10⁻⁶/K for the mean coefficient, on structures that the potentials relaxed and DFT didn't. In our tests such a set typically missed a denser one's mean coefficient by 1%, and one time in ten by 4%.", "For the middle third (343 cm⁻¹, 52% on P) those are 1.10 and 2.2, and for the highest (430 cm⁻¹, 51% on Al) 1.36 and 2.4. In our test, a finer set of wavevectors typically moved such a parameter by under 0.1, but by up to 0.4, and a frequency by up to 6%."]}}, "run_times": {"this_calculation": ["The learned potential PET-OMAD, relaxation, and quasi-harmonic phonons in supercells (2-atom unit cell): 18 s on 4 vCPUs (Intel Xeon).", "The learned potential PET-MAD, relaxation, and quasi-harmonic phonons in supercells (2-atom unit cell): 26 s on 4 vCPUs (Intel Xeon).", "The learned potential PET-OMat, relaxation, and quasi-harmonic phonons in supercells (2-atom unit cell): 18 s on 4 vCPUs (Intel Xeon).", "r²SCAN single point, 31 runs: from 1 s (2 atoms, 8×8×8 k-mesh) to 41 s (12 atoms, 96 k-points) on 4 vCPUs, summing to 7.0 min.", "r²SCAN single point, 13 runs (12 atoms): from 5 s to 10 s (both of those: 108 k-points, 530 eV cutoff) on 16 vCPUs (AMD EPYC), summing to 87 s.", "Together these used 55 vCPU-minutes."]}}